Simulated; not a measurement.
{"formula": "Ra4SiI4", "space_group": "C2/m", "property": "electric field gradients and quadrupole couplings", "method": {"name": "r²SCAN+rVV10", "program": "dft", "known_error": "In our tests on 74 crystals, 83 quadrupole couplings of various elements lay typically 10% from the measured ones, and within 25% four times in five, though small ones can be far off."}, "notes": ["The gradients are for atoms at rest. Vzz is the tensor's principal value of largest size. A coupling is the size of eQVzz/h, for the isotope's tabulated quadrupole moment Q (Stone, IAEA, INDC(NDS)-0833, 2021). A site's number counts its element's sites in the structure's order.", "Spin–orbit coupling is left out, which can move the gradients at and beside I. In our tests it moved some heavy elements' by next to nothing, and Bi's in Bi₂Se₃ by over half.", "We haven't compared a gradient at Ra1 and Ra2 with measurement, so the known error doesn't cover it.", "The remaining notes are on the crystal's structure and ground state.", "Nearly all the compounds of Ra from which the hull is built are copies of like elements' compounds, so a missing competing phase is likelier than usual."], "caution": "Some of these results are doubtful; see the notes after them.", "values": {"sites": {"Ra1": {"Vzz_1e21_V_per_m2": -7.26, "asymmetry": 0.98}, "Ra2": {"Vzz_1e21_V_per_m2": 15.5, "asymmetry": 0.78}, "Si": {"Vzz_1e21_V_per_m2": -0.8, "asymmetry": 0.32}, "I1": {"Vzz_1e21_V_per_m2": -7.56, "asymmetry": 0.34, "Vzz_axis": "at 75° to its shortest bond (to Ra)", "isotope": "127I", "quadrupole_coupling_size_MHz": 126, "highest_NQR_line_MHz": 36.9}, "I2": {"Vzz_1e21_V_per_m2": -3.34, "asymmetry": 0.84, "Vzz_axis": "along b", "isotope": "127I", "quadrupole_coupling_size_MHz": 55.6, "highest_NQR_line_MHz": 15.1}}}, "structure": {"cell": {"a": 17.637, "b": 5.249, "c": 9.787, "beta": 109.13}, "sites": [["Ra", "4i", 0.1637, 0, 0.2804], ["Ra", "4i", 0.4241, 0, 0.1477], ["Si", "2a", 0, 0, 0], ["I", "4i", 0.2309, 0, 0.8281], ["I", "4i", 0.3876, 0, 0.5186]], "relaxed_in": "r²SCAN+rVV10", "starting_structure": "a guess, made by putting other elements into another crystal's structure, with its cell estimated from like compounds, by learned potentials and a fit to DFT's volumes"}, "ground_state": {"method": "r²SCAN+rVV10", "program": "dft", "energy_above_hull_meV_per_atom": 20, "magnetic_order": "none"}, "notes_on_the_results": {"notes": ["By Löwdin's projections, I1's p orbital along the axis of Vzz holds 1.81 electrons, and the two across it 1.75 each on average; I2's p orbital along the axis of Vzz holds 1.79 electrons, and the two across it 1.77 each on average. These counts move charge from anions to cations, so they compare only between sites with like neighbours, and to about 0.03 electron. In our tests an imbalance of under 0.2 electron followed the gradient poorly.", "Where the asymmetry is near 1, Vzz's sign and axis say little.", "The remaining notes are on the crystal's structure and ground state.", "The crystal's relaxation moved far from the starting structure.", "At its size, the gap in r²SCAN+rVV10 is typically 20 to 40% too narrow, by our tests, and can be under half the real one."]}, "run_times": {"this_property": ["r²SCAN+rVV10 single point with electric field gradients (9 atoms, 108 k-points): 19 s on 16 vCPUs (Intel Xeon).", "r²SCAN+rVV10 single point (9 atoms, 108 k-points): 42 s on 16 vCPUs (Intel Xeon).", "Together these used 16 vCPU-minutes."]}}